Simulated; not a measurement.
{"fragment": "EtCp", "formula": "C7H9", "abbreviations": {"EtCp": "ethylcyclopentadienyl, C7H9"}, "face": "Ir(111)", "about": "Part of a network of reactions for the thermal atomic layer deposition of Ir on itself. The slab was cut from the crystal at rev-vdW-DF2's lattice (a = 3.859 Å), and is 11.1 Å thick, with its lowest 67% of atoms held. In rev-vdW-DF2's tests of this slab with Cl, CO and an adatom, a finer k-mesh than the energies' moved an energy of adsorption by up to 0.02 eV (1.0%), a wider cell (where the site was the same) by 0.05 eV (2.3%), and more held layers by 0.06 eV (2.9%), where the percentages are of those energies' mean size.", "method": "Plane-wave PAW DFT. rev-vdW-DF2 made the structures and vibrations, from starts that learned potentials proposed, and r²SCAN+rVV10, optB88-vdW and RPBE are single points on those structures. optB88-vdW is close kin to rev-vdW-DF2, so their agreement shows little, and RPBE has no dispersion, so it binds large fragments too weakly. A star marks what is adsorbed. Each fragment is alone in its cell on a clean face, where a film that grows is crowded and rough. Energies are electronic, with no zero-point energy unless they say so. The slab is Ir96, with its lowest 64 atoms held, in a cell of 1.03 nm² by 30 Å, with a dipole correction. Its k-mesh is 2×2 shifted for structures and 3×3 shifted for energies, which are extrapolated from a Gaussian smearing of 0.2 eV. Each energy had a search for lower electronic states. rev-vdW-DF2's also tested for a magnet, and the other methods have spin only where it found one. Free molecules and solids were relaxed in rev-vdW-DF2 too, in cells and meshes of their own, and each method has one cutoff for them and the slab. Atoms count as bonded within 1.22 times the sum of their covalent radii plus 0.1 Å, and hollows of different stacking aren't told apart. Wavenumbers are with the slab held still, so by the reduced mass the stretch of a bond to one of its atoms is too low, by up to about half where that atom is much the lighter.", "search": "The learned potential PET-MAD relaxed 64 starts, which were made by docking it at random sites. It then tried 32 changes to the lowest. Another learned potential relaxed 96 more starts. DFT relaxed 5 of the proposed structures.", "known_errors": ["Against 9 binding energies of H, O and small molecules on Ru, Rh and Ir, derived from measurements, the mean absolute error was 0.33 eV (29% of the mean size) in rev-vdW-DF2, 0.49 (43%) in r²SCAN+rVV10, 0.33 (29%) in optB88-vdW and 0.29 (25%) in RPBE. In rev-vdW-DF2, all of them were too strong. RPBE's error is mostly that of NH₃ and two alkanes, which it binds too weakly or not at all. In rev-vdW-DF2, 7 differences between them of over 0.2 eV (0.61 on average) were 25% off, and 100% had the right sign. So rev-vdW-DF2 missed our pass mark (0.2 eV and 25%, with differences under 50% off and 85% right in sign). Trends between faces are barely tested. No measured case had a halogen, a precursor or a large ligand, or was on Mo or a compound.", "A random 75 early fragments were searched again, about three times as hard and from another seed. In rev-vdW-DF2 that found a state over 0.1 eV lower (3% of a mean formation energy) in 6 of them, by at most 0.8 eV. The larger ones among them had had about 50 to 65 starts on PET-MAD, where later ones have 112."], "first_starts_that_became_something_else_on_PET-MAD": {"cyclo[C(CH2CH3)CCHCHCH]* + H*": 4, "cyclo[C(CH2CH3)CHCCHCH]* + H*": 2}, "formation_energy_eV": {"reaction": "7 CH4(g) → (EtCp)* + 9.5 H2(g)", "rev-vdW-DF2": 4.65, "r²SCAN+rVV10": 5.16, "optB88-vdW": 4.76, "RPBE": 7.35, "range": "2.70 eV, 49% of their mean size (0.51 eV without RPBE)", "signs": "agree"}, "in_rev-vdW-DF2": {"bonded": "C to 1 Ir (×5)", "bonds_to_the_slab_Å": {"C8–Ir(s)": [2.23], "C9–Ir(s)": [2.2], "C11–Ir(s)": [2.19], "C13–Ir(s)": [2.21], "C15–Ir(s)": [2.13]}, "own_bonds_Å": {"C1–C5": 1.52, "C5–C8": 1.51, "C8–C9": 1.44, "C9–C11": 1.49, "C11–C13": 1.44, "C8–C15": 1.51, "C13–C15": 1.49}, "bader_charge_e": -0.08, "bader_charges_e": {"C1": 0.02, "C5": 0.06, "C8": -0.06, "C9": -0.09, "C11": -0.09, "C13": -0.09, "C15": -0.09}, "work_function_eV": {"clean": 5.75, "with_it": 4.46}, "d_band_centre_of_the_bonded_atoms_when_clean_eV": -2.13, "largest_move_of_a_slab_atom_Å": 0.22, "wavenumbers_cm-1": "84 110 134 140 165 228 242 335 379 411 449 574 601 634 741 750 817 828 845 890 928 939 951 964 1021 1035 1041 1103 1179 1224 1234 1273 1315 1321 1352 1372 1399 1406 1430 2810 2814 2888 2971 3007 3017 3075 3083 3093", "poses_and_their_eV_above_it_on_the_structures_mesh": [["C to 1 Ir (×5)", 0.0], ["C to 1 Ir (×5)", 0.02]], "structure_Å": "C1 0.00 0.00 3.32; H2 0.00 -0.94 3.89; H3 0.57 -0.19 2.38; H4 0.56 0.75 3.89; C5 -1.42 0.45 3.02; H6 -1.96 0.60 3.98; H7 -1.98 -0.36 2.50; C8 -1.59 1.74 2.26; C9 -0.64 2.83 2.25; H10 0.35 2.78 2.69; C11 -1.40 4.12 2.21; H12 -0.99 5.03 2.64; C13 -2.80 3.80 2.17; H14 -3.59 4.45 2.56; C15 -2.97 2.31 2.11; H16 -3.75 1.87 2.74; Ir(s) -0.71 1.98 0.22; Ir(s) -2.11 4.40 0.17; Ir(s) -3.49 1.99 0.07"}, "run_times": ["a search for a fragment's poses with the learned potential PET-MAD (112 atoms): 330 s on 16 vCPUs (AMD EPYC).", "relaxations with a learned potential, and not DFT (112 atoms): 17 s on one shared H100.", "rev-vdW-DF2 relaxation of a slab, 6 runs (96 to 112 atoms): 58 to 230 s each on 16 vCPUs (AMD EPYC).", "rev-vdW-DF2 single point on a slab, with a search for lower electronic states, 3 runs (96 to 112 atoms): 37 to 490 s each on 16 vCPUs (AMD EPYC).", "r²SCAN+rVV10 single point on a slab, with a search for lower electronic states, 2 runs (96 to 112 atoms): 276 to 281 s each on 16 vCPUs (AMD EPYC).", "optB88-vdW single point on a slab, with a search for lower electronic states, 2 runs (96 to 112 atoms): 70 to 82 s each on 16 vCPUs (AMD EPYC).", "RPBE single point on a slab, with a search for lower electronic states, 2 runs (96 to 112 atoms): 52 to 61 s each on 16 vCPUs (AMD EPYC).", "rev-vdW-DF2 force constants of an adsorbate by finite differences in the DFT code, 3 runs (112 atoms): 698 to 822 s each on 16 vCPUs (AMD EPYC)."]}